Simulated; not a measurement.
{"formula": "CeHf3O8", "space_group": "P-1", "property": "electronic permittivity and Born charges", "method": {"name": "HSE06 perturbation theory, with the ions held, on the structure from r²SCAN", "program": "dft", "known_error": "In our tests of HSE06 on 19 crystals without moments, the electronic permittivity was typically 2% from the measured one, and at worst 35% too low."}, "notes": ["The indices and the reflectance, at normal incidence, hold well below the gap and above the vibrations, and the polarisability is by Clausius and Mossotti's relation. A single permittivity is a mean over directions, and the single index and the reflectance follow from the mean electronic permittivity. The principal indices are listed lowest first, and the birefringence is their spread.", "Tensors have x along a and y in the plane of a and b, and a Born tensor is that of the atom at its site's listed position, with a row for each direction of the field. An element's sites are numbered in the structure's order.", "The structure's stability wasn't tested in HSE06.", "The values leave out spin–orbit coupling.", "The remaining notes are on the crystal's structure and ground state.", "The gap in r²SCAN is typically 20 to 30% too narrow, by our tests."], "structure": {"cell": {"a": 5.239, "b": 5.429, "c": 10.404, "alpha": 89.47, "beta": 88.98, "gamma": 82.34}, "sites": [["Ce", "2i", 0.2369, 0.2131, 0.2633], ["Hf", "2i", 0.2225, 0.7101, 0.4822], ["Hf", "2i", 0.2289, 0.2222, 0.7698], ["Hf", "2i", 0.2333, 0.7095, 0.9865], ["O", "2i", 0.0119, 0.4838, 0.1216], ["O", "2i", 0.0455, 0.9601, 0.1212], ["O", "2i", 0.0505, 0.465, 0.6238], ["O", "2i", 0.065, 0.9808, 0.6203], ["O", "2i", 0.4281, 0.9067, 0.8629], ["O", "2i", 0.4434, 0.8539, 0.3464], ["O", "2i", 0.4483, 0.3687, 0.4094], ["O", "2i", 0.4683, 0.3985, 0.8906]], "relaxed_in": "r²SCAN", "starting_structure": "an ordered model of a disordered alloy, made by putting other elements into a structure from the Materials Project or the Crystallography Open Database and relaxing it with the learned potential PET-OMat"}, "values": {"electronic_permittivity": 4.58, "refractive_index": 2.14, "principal_refractive_indices": [2.103, 2.152, 2.162], "birefringence": 0.06, "reflectance_below_the_gap": 0.132, "electronic_polarisability_Å3_per_formula_unit": 19.0, "electronic_permittivity_tensor": [[4.63, -0.06, 0.05], [-0.06, 4.48, 0.07], [0.05, 0.07, 4.62]], "born_charges_e": [{"site": "Ce", "mean": 5.52, "tensor": [[5.51, -0.13, 0.32], [-0.05, 5.46, 0.39], [0.34, 0.35, 5.58]]}, {"site": "Hf1", "mean": 5.21, "tensor": [[5.33, -0.15, -0.31], [0.02, 4.89, -0.29], [-0.17, -0.11, 5.42]]}, {"site": "Hf2", "mean": 5.2, "tensor": [[5.56, -0.24, 0.19], [-0.37, 5.05, 0.18], [0.24, 0.24, 4.98]]}, {"site": "Hf3", "mean": 5.22, "tensor": [[5.18, -0.08, -0.14], [-0.2, 4.85, -0.03], [-0.36, -0.18, 5.63]]}, {"site": "O1", "mean": -2.67, "tensor": [[-2.58, 0.05, -0.34], [0.08, -2.67, 0.26], [-0.36, 0.19, -2.77]]}, {"site": "O2", "mean": -2.64, "tensor": [[-2.53, -0.11, 0.17], [-0.07, -2.63, -0.65], [0.29, -0.55, -2.77]]}, {"site": "O3", "mean": -2.62, "tensor": [[-2.43, -0.1, -0.17], [0.07, -2.73, 0.35], [-0.23, 0.33, -2.69]]}, {"site": "O4", "mean": -2.57, "tensor": [[-2.41, -0.02, 0.32], [-0.09, -2.61, -0.36], [0.23, -0.39, -2.69]]}, {"site": "O5", "mean": -2.71, "tensor": [[-2.9, 0.29, 1.09], [0.22, -2.52, 0.72], [1.21, 0.71, -2.7]]}, {"site": "O6", "mean": -2.64, "tensor": [[-2.85, 0.24, 1.06], [0.23, -2.48, 0.81], [1.18, 0.61, -2.58]]}, {"site": "O7", "mean": -2.74, "tensor": [[-3.02, 0.04, -1.29], [-0.02, -2.35, -0.87], [-1.36, -0.76, -2.85]]}, {"site": "O8", "mean": -2.56, "tensor": [[-2.87, 0.2, -0.89], [0.18, -2.28, -0.53], [-1.0, -0.45, -2.54]]}]}, "ground_state": {"method": "r²SCAN", "program": "dft", "energy_above_hull_meV_per_atom": 62, "magnetic_order": "none"}, "run_times": {"this_property": ["HSE06 single point (24 atoms, 16 k-points): 2.0 min on 16 vCPUs (AMD EPYC).", "HSE06 DFPT permittivity and Born charges with their ground state (24 atoms, 16 k-points): 12 min on 16 vCPUs (AMD EPYC).", "Together these used 3.7 vCPU-hours."]}}